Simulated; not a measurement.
{"formula": "V10Mn", "space_group": "C2/m", "property": "relaxed structure and formation energy", "method": {"name": "r²SCAN", "program": "dft", "known_error": "On magnetic metals in our tests, it missed measured formation enthalpies by 0.08 eV per atom and volumes by 2% on average. Its competing phases and elements may have used any of our builds. Put on one zero, their energies agreed within 0.13 meV per atom in nine of ten, but about one magnetic run in fifty ended in another state."}, "notes": ["A learned potential took the relaxation's first steps, and DFT finished it. No distortion of lower symmetry was looked for, except any that an order of spins or orbitals brings, so the crystal may be unstable against one.", "The hull is built from a list of measured and predicted phases of these elements, in the same method. Most of those were relaxed by a learned potential and then loosely by DFT, which in a few left the potential's cell as it was.", "In our tests the cohesive energies of 22 transition metals missed by 0.4 eV per atom on average, and a compound carries its elements' errors in proportion.", "The states at the Fermi level are averaged over about 0.1 eV.", "A label such as V1 counts that element's sites, in the structure's order.", "The formation energy is relative to bcc V and antiferromagnetic δ-Mn (lower in r²SCAN than its usual form).", "Our list of phases has no other structure of this formula, so none was compared.", "r²SCAN can give a metal moments that are too large, or that the real one lacks, and can choose the wrong order."], "structure": {"cell": {"a": 13.864, "b": 4.174, "c": 5.014, "beta": 88.5}, "sites": [["V", "4i", 0.0909, 0, 0.4536], ["V", "4i", 0.1815, 0, 0.913], ["V", "4i", 0.2724, 0, 0.3633], ["V", "4i", 0.3634, 0, 0.8137], ["V", "4i", 0.4554, 0, 0.2712], ["Mn", "2a", 0, 0, 0]], "relaxed_in": "r²SCAN", "before_relaxation": {"source": "a guess, made by putting other elements into another crystal's structure, and relaxing or resizing it with learned potentials", "space_group": "C2/m", "cell": {"a": 13.876, "b": 4.184, "c": 4.898, "beta": 90.56}, "sites": [["V", "4i", 0.0881, 0, 0.4371], ["V", "4i", 0.1772, 0, 0.9095], ["V", "4i", 0.2739, 0, 0.3652], ["V", "4i", 0.3616, 0, 0.8164], ["V", "4i", 0.4566, 0, 0.2637], ["Mn", "2a", 0, 0, 0]]}}, "values": {"formation_energy_eV_per_atom": -0.031, "energy_above_hull_meV_per_atom": 9, "cohesive_energy_eV_per_atom": 4.57, "band_gap_eV": 0.0, "states_at_fermi_level_per_eV_per_atom": 1.27, "unenhanced_sommerfeld_coefficient_mJ_per_K2_per_mol_of_atoms": 3.0, "density_g_per_cm3": 6.46, "volume_Å3_per_atom": 13.18, "magnetic_order": "antiferromagnetic", "kind_of_order_is_decided_in_this_method": true, "net_moment_μB_per_formula_unit": 0.0, "dimensions_of_bonding": 3, "is_polar": false, "nearest_neighbours_Å": {"V–Mn": 2.54, "V–V": 2.54}, "neighbours": {"V1": "12 V at 2.54 to 2.98 Å and 2 Mn at 2.63 and 2.99 Å", "V2": "1 Mn at 2.54 Å and 13 V at 2.56 to 3.00 Å", "V3": "14 V (8 at 2.54 to 2.62 and 6 at 2.96 to 3.00 Å)", "V4": "12 V at 2.54 to 3.00 Å and 2 Mn at 2.98 Å", "V5": "12 V at 2.54 to 2.98 Å and 2 Mn at 2.56 Å", "Mn": "14 V (8 at 2.54 to 2.63 and 6 at 2.98 to 2.99 Å)"}, "lowest_mixture_of_other_formulas": [{"formula": "V", "share_of_atoms": 0.818}, {"formula": "VMn", "space_group": "Pm-3m", "share_of_atoms": 0.182, "formation_energy_eV_per_atom": -0.224, "structure_is_from": "the Materials Project"}], "energy_above_that_mixture_meV_per_atom": 9}, "notes_on_the_results": {"notes": ["The relaxed crystal is itself among the listed phases, one built by analogy with a form of V₈Cr₂Mn."]}, "run_times": {"relaxation_and_ground_state": ["The learned potential PET-OMat, first guess at the structure, which DFT may not use (11 atoms): 10 s on 4 vCPUs (AMD EPYC).", "r²SCAN single point (11 atoms, 72 k-points, spin-polarised): 4.7 min on 4 vCPUs (AMD EPYC).", "r²SCAN single point, 4 runs (11 atoms, spin-polarised, light settings): from 61 s (320 k-points) to 3.4 min (270 k-points) on 16 vCPUs (AMD EPYC), summing to 8.0 min.", "r²SCAN relaxation, 6 runs: from 21 s (11 atoms, 270 k-points, 7 steps) to 1.7 min (22 atoms, 140 k-points, spin-polarised, 13 steps) on 16 vCPUs (AMD EPYC), summing to 5.1 min.", "r²SCAN single point (11 atoms, 320 k-points, light settings): 14 s on 4 vCPUs (AMD EPYC).", "r²SCAN single point, 91 runs: from 11 s (11 atoms, 320 k-points, spin-polarised, light settings) to 51 s (22 atoms, 160 k-points, spin-polarised, light settings) on 16 vCPUs (AMD EPYC), summing to 39 min.", "r²SCAN single point with band energies (22 atoms, 336 k-points, bands at 226 k-points, spin-polarised): 85 s on 16 vCPUs (AMD EPYC).", "Together these used 15 vCPU-hours."]}}